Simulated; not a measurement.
{"property": "adsorption energy", "adsorbate": "O3", "adsorbate_name": "ozone", "adsorbate_formula": "O3", "surface": "bare W(110)", "series": ["Adsorption of oxidants on bare W(110), changing the oxidant", "Adsorption of O3 on the close-packed faces of bare metals, changing the metal", "Adsorption of O3 on the metals, nitrides and oxides that meet in selective deposition, changing the surface"], "definition": "The energy of the slab with one adsorbate, less those of the relaxed clean slab and the free adsorbate, so that a negative one means binding. It has no zero-point, thermal or spin–orbit term.", "method": "Plane-wave PAW DFT, with a dipole correction and Gaussian smearing of 0.2 eV, extrapolated to none. r²SCAN+rVV10 relaxed the slabs at a cutoff of 570 eV with a Γ-centred 3×3 mesh. rev-vdW-DF2 and vdW-DF2 each relaxed the lowest structure and its references again, with no search of its own (so a looser form may be lower in it) and with the slab scaled to its own lattice, at 510 eV (570 for vdW-DF2). The free adsorbate is in a box, at Γ with 0.01 eV of smearing. The DFT code's cutoffs are the middle of a smooth edge, and its single points have its search for lower electronic states. The slab's runs have no spin.", "slab": "The slab was cut from the bulk crystal, with 4 atomic layers. The lowest 2 are held at the bulk's places. Its cell has 64 W, and one adsorbate on one side, which is 0.88 per nm².", "search": "The learned potential PET-MAD with D3 and another learned potential proposed poses from 208 starts and 24 further moves. DFT took a few steps in 8 trials, and went on to relax 2. The search was for the whole molecule, and didn't look for its reactions, whose products may lie much lower. Starts were put in contact, so a barrier may lie between the gas and a structure here.", "known_errors": "Against 21 measured energies of atoms, CH₃, CO and NO on late transition metals, most at a higher coverage than ours, r²SCAN+rVV10 failed our check. It missed them by 0.55 eV on average (23% of their mean), always binding too strongly, and changes between like cases by 0.14 eV (38%). The other methods' errors in the energies were 20% in rev-vdW-DF2, 8% in vdW-DF2 and 8% in RPBE. For CO and NO alone r²SCAN+rVV10's error was 51%, and it put CO on another site on 4 of 5 metals where it is measured on top. Against the RPA on its own structures, on Cu, Ru, Mo and TiN, r²SCAN+rVV10 bound molecules more strongly by 0.42 eV on average (44%, in 38 cases), and atoms and radicals by 0.45 eV (12%, in 17). rev-vdW-DF2 did so by 21% and 13%. In 70 random cases, two searches that were at least as thorough as this one differed by over 0.05 eV in five (by up to 1.2 eV, or about 50%), and in a sixth only one of them found a minimum with the molecule whole. So a lower structure is missed in a few per cent or more. In 25 cases, 1.3 to 2 times the area moved the energy by 0.02 eV on average (1%), and 0.19 at most. On ten metallic faces two more held layers moved CO's and O's energies by 0.06 eV on average (2%), and by 0.13 at most.", "outcome": "No start stayed whole through DFT's relaxation and the tests for a saddle or a lower electronic state, so there is no value for the whole adsorbate. The rest is for the lowest product of those starts or of the same at other sites, which needn't be the lowest that there is.", "energy_of_that_product_eV": {"r²SCAN+rVV10": -15.31, "rev-vdW-DF2": -14.26, "vdW-DF2": -14.01}, "agreement": "The 3 functionals agree on the sign. They span 1.30 eV, or 8% of r²SCAN+rVV10's value.", "in_r²SCAN+rVV10": {"geometry": {"about": "A bond here is a distance within 0.4 Å of the sum of two covalent radii, or 0.3 Å with H.", "binding": "It is split into 3 × O (bonded to the surface's W). Within the adsorbate 2 O–O bonds opened.", "bonds_to_the_surface": {"adsorbate O (which had bonds to 1 O) to surface W": {"ang": [2.03, 2.03, 2.04, 2.07, 2.07, 2.07], "bond_index_ICOBI": [0.57, 0.57, 0.5, 0.52, 0.46, 0.49]}, "adsorbate O (which had bonds to 2 O) to surface W": {"ang": [2.03, 2.03, 2.09], "bond_index_ICOBI": [0.57, 0.51, 0.48]}}, "height_of_its_lowest_O_over_the_outermost_W_ang": 1.2, "largest_move_in_the_slab_but_for_H_ang": {"W": 0.13}, "shortest_distance_to_its_periodic_images_ang": 5.43}, "rVV10's_term_within_the_whole_eV": -0.31, "bader_charges_e": {"net_on_the_adsorbate's_atoms": -3.45, "at_its_closest_bonds_before_and_after": {"adsorbate O (which had bonds to 1 O)": [-0.12, -1.16], "adsorbate O (which had bonds to 2 O)": [0.23, -1.14], "surface W": [-0.06, 0.35]}}, "dipole_of_the_free_adsorbate_debye": 0.65, "work_function_clean_and_covered_eV": [4.99, 5.03], "d_band_centre_of_the_clean_site_from_the_fermi_level_eV": {"W": 0.0}, "other_relaxed_structures": [{"binding": "It is split into O2 (bonded to the surface's W) and O (bonded to the surface's W). Within the adsorbate 1 O–O bond opened.", "energy_from_the_same_zero_eV": -6.26}], "structure": {"about": "In Å, from the slab's nearest atom, with z along the outward normal.", "cell_ang": [[10.951, 0.0, 0.0], [-3.65, 10.325, 0.0], [0.0, 0.0, 24.0]], "adsorbate": ["O 1.43 0.85 1.15", "O 0.46 3.41 1.15", "O -0.47 6.04 1.16"], "nearest_atoms_of_the_slab": ["W 0.00 0.00 0.00", "W -1.90 5.21 -0.02", "W -1.00 2.64 -0.03", "W 1.89 2.52 0.01", "W 2.79 -0.09 -0.05", "W -0.01 7.68 -0.01", "W 0.96 5.08 0.01", "W -2.83 7.77 -0.11", "W 0.01 3.85 -2.20", "W 0.91 1.27 -2.21", "W -0.90 6.43 -2.22", "W 4.58 2.56 -0.08", "W 2.73 7.71 -0.09", "W 3.64 5.13 -0.09"]}}, "as_the_other_functionals_relaxed_it": {"rev-vdW-DF2": {"lattice_longer_by_percent": 0.3, "bond_from_its_O_to_W_ang": 2.04}, "vdW-DF2": {"lattice_longer_by_percent": 2.7, "bond_from_its_O_to_W_ang": 2.08}}, "orbital_levels_from_the_vacuum_eV": {"about": "An empty level within 1.2 eV of the vacuum is left out.", "r²SCAN+rVV10": {"free_adsorbate": {"highest_filled": -8.2, "lowest_empty": -6.0}}}, "runs_below": "They are those on the slab with its adsorbate, and any that ran out of memory. The references' had like inputs, and are left out with their warnings. The first steps were stopped after six on purpose, which the DFT code can call a failure.", "run_times": ["relaxations with a learned potential, and not DFT (67 atoms): 21 s on one shared H100.", "search for poses with the learned potential PET-MAD-S 1.6.0 and D3 (67 atoms): 440 s on 16 vCPUs (AMD EPYC).", "r²SCAN+rVV10 first steps from several poses in the DFT code, 3 runs (67 atoms): 391 to 851 s each on 8 vCPUs (AMD EPYC).", "r²SCAN+rVV10 relaxation, 2 runs (67 atoms): 203 to 354 s each on 8 vCPUs (AMD EPYC).", "r²SCAN+rVV10 forces at displaced structures, for vibrations, in the DFT code (67 atoms): 1,988 s on 8 vCPUs (AMD EPYC).", "r²SCAN+rVV10 single point, 2 runs (67 atoms): 229 to 433 s each on 8 vCPUs (AMD EPYC).", "rev-vdW-DF2 relaxation (67 atoms): 104 s on 8 vCPUs (AMD EPYC).", "rev-vdW-DF2 single point (67 atoms): 71 s on 8 vCPUs (AMD EPYC).", "vdW-DF2 relaxation (67 atoms): 187 s on 8 vCPUs (AMD EPYC).", "vdW-DF2 single point (67 atoms): 78 s on 8 vCPUs (AMD EPYC)."]}